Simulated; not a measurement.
{"formula": "TiCuZn2", "space_group": "P4/mmm", "property": "a calculation that gave no result", "of": {"calculation": "the spins' linear response", "settings": {"transition": "Néel", "functional": "r2SCAN"}}, "method": {"name": "the spins' linear response, for the crystal as relaxed in r²SCAN", "program": "dft"}, "notes": ["The remaining notes are on the crystal's structure and ground state.", "r²SCAN can give a metal moments that are too large, or that the real one lacks, and can choose the wrong order."], "caution": "The crystal's structure or ground state is in some doubt; see the notes after the results.", "structure": {"cell": {"a": 2.829, "c": 6.951}, "sites": [["Ti", "1a", 0, 0, 0], ["Cu", "1b", 0, 0, 0.5], ["Zn", "2h", 0.5, 0.5, 0.2771]], "relaxed_in": "r²SCAN", "starting_structure": "a calculated one from the Alexandria database"}, "ground_state": {"method": "r²SCAN", "program": "dft", "energy_above_hull_meV_per_atom": 35, "magnetic_order": "antiferromagnetic", "kind_of_order_is_decided_in_this_method": false}, "notes_on_the_results": {"notes": ["The calculation in r²SCAN gave no ordering temperature. The response couldn't be completed, as happens where a moment dies on the finer mesh or the state is unstable, so there are no values.", "The remaining notes are on the crystal's structure and ground state.", "The magnetic order is undecided, since the lowest states are too close to rank with confidence."]}, "run_times": {"this_calculation": ["r²SCAN single point (8 atoms, 128 k-points, spin-polarised, light settings): 11 s on 4 vCPUs (AMD EPYC).", "r²SCAN single point with exchange couplings, stopped by an error (8 atoms, 784 k-points, spin-polarised): 36 s on 16 vCPUs (AMD EPYC).", "Together these used 10 vCPU-minutes."]}}